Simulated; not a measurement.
{"formula": "Sr3In4Sn2", "space_group": "C2/m", "property": "optical response and colour of a metal", "method": {"name": "r²SCAN", "program": "dft", "known_error": "In our tests on 21 metals, its reflectance near 633 nm missed the measured one by 4 percentage points in the median, but by 19 to 28 in copper, TiN and AuAl₂, and in an earlier test by 38 in VN."}, "notes": ["The spectrum is that of independent particles, without local fields or spin–orbit coupling. The free electrons' damping isn't calculated, but taken as 0.1 eV. The transitions between bands are smeared by 0.1 eV, and their lifetimes, which would smooth peaks and dips, are left out.", "A reflectance is a flat surface's at normal incidence, and the colour is that of its mirror reflection in daylight. They and ε are means over polarisations. The film is free-standing and has that mean ε, and the sunlight is AM1.5G. The sphere is far smaller than the wavelength, and a value for a range is a mean over photon energy.", "The lowest plasmon is taken as the first energy at which ε₁ rises through zero with an ε₂ under 2, or under 5 if that zero is sharp. The strongest peak of energy loss can lie far higher. Over 8 eV ε₁ often grazes zero, so the plasmon can be many eV wide, and another zero could have counted. Its energy hasn't been tested against measurement."], "structure": {"cell": {"a": 12.585, "b": 4.835, "c": 9.601, "beta": 106.35}, "sites": [["Sr", "2a", 0, 0, 0], ["Sr", "4i", 0.3148, 0, 0.3517], ["In", "4i", 0.0021, 0, 0.3457], ["In", "4i", 0.2464, 0, 0.917], ["Sn", "4i", 0.387, 0, 0.7181]], "relaxed_in": "r²SCAN", "starting_structure": "a calculated one from the Alexandria database"}, "values": {"unscreened_plasma_energy_of_free_electrons_eV": 1.75, "least_unscreened_plasma_energy_over_polarisations_eV": 1.44, "polarisation_of_plasmon_and_onset": "in the direction in which the crystal conducts best", "lowest_plasmon_eV": 11.18, "interband_onset_eV": null, "reflectance_percent": {"450 nm": 60, "550 nm": 58, "633 nm": 56, "650 nm": 56}, "permittivity_at_633_nm": {"ε1": 8.7, "ε2": 28}, "interband_ε2": {"0.5 eV": 13, "0.75 eV": 11, "1 eV": 12, "1.25 eV": 20, "1.5 eV": 30, "2 eV": 28, "3 eV": 15, "5 eV": 4.3}, "colour_CIELAB": {"L*": 81, "a*": -2, "b*": -2, "C*": 3}, "sunlight_absorbed_by_an_opaque_piece_percent": 45, "daylight_through_a_10_nm_film_percent": 15, "width_of_hyperbolic_range_eV": 0.0, "absorption_of_a_small_sphere_in_water_um2_per_um3": {"400 to 700 nm": 13, "700 to 1350 nm": 2.6}, "mean_interband_ε2_from_800_to_2500_nm": 17}, "ground_state": {"method": "r²SCAN", "program": "dft", "energy_above_hull_meV_per_atom": 27, "magnetic_order": "none"}, "notes_on_the_results": {"notes": ["The free electrons' plasma energy is 1.75 eV (1.9 at 25° from c, 1.9 along b and 1.4 at 42° from a). The plasmon is given for light polarised in the direction in which the crystal conducts best. That polarisation's ε₁ first rises through zero at 0.42 eV, but with an ε₂ of 29 that is too damped to count as a plasmon. The lowest zero that is sharp, or has little loss, is the plasmon at 11.18 eV.", "Up to 8 eV, the mean ε₂ of the transitions between bands has a local peak of 29 at 1.6 eV. For light polarised in the direction in which the crystal conducts best, the ε₂ of the transitions between bands is already over 1 at 0.3 eV, the lowest energy that is looked at, so no onset is given. A clear window, in which it stays under 1 just above the plasmon, is looked for only where the plasmon lies under 5 eV.", "At 633 nm, by axis, ε is −1.4 + 21i at 40° from a, 10 + 29i at 23° from c and 17 + 34i along b. Depending on the polarisation, the reflectance runs from 55 to 58%, a contrast of 2 points by the unrounded values.", "The absorption of a small sphere of it in water has no strong, clear peak between 0.5 and 5 eV, but rises to 115 μm² per μm³ by 5 eV. The sphere's plasmon needs ε₁ near −3.5 and a small ε₂.", "From 1.64 eV to 2.37 eV, ε₁ is negative for one polarisation and positive for another, and that is the widest of several such stretches. But to count as hyperbolic it has to be larger in size than ε₂ in both, and no such range is 0.05 eV wide. Within that stretch it comes nearest at 2.28 eV, where ε is −2.2 + 19i at 35° from a and 4.4 + 35i at 19° from c."]}, "run_times": {"this_property": ["r²SCAN single point with independent-particle optics (9 atoms, 240 k-points, 147 bands, k·p interpolation between the k-points): 54 s on 16 vCPUs (AMD EPYC)."]}}